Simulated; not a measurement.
{"formula": "BaAu2SnSe3S", "space_group": "P1", "property": "refractive index and optical absorption", "method": {"name": "r²SCAN+rVV10 by independent particles, moved to HSE06's gap, without excitons, local fields, phonons or spin–orbit coupling", "program": "dft", "known_error": "In our tests on 54 crystals with direct gaps over 1.2 eV, it missed the refractive index measured below the gap by 3% on average, while Abbe numbers were about a quarter too high, and absorption near the edge was often only half the measured."}, "notes": ["If p, d or f levels of Au form a band edge, spin–orbit coupling mixes them, which can brighten a weak or forbidden transition, though not one that parity forbids, and can shrink the spread between polarisations.", "The onsets share the error of HSE06's gap. In our tests on 150 semiconductors to which it gave 1 to 4 eV, HSE06 missed the measured gap by 0.3 eV on average, and was up to about 1 eV too narrow in ionic ones.", "Coordinates of k are in the reciprocal axes of the conventional cell."], "caution": "Some of these results are doubtful; see the notes after them.", "values": {"refractive_index_at_long_wavelengths": 2.71, "electronic_permittivity": 7.32, "refractive_index_at_589_nm": 3.09, "refractive_index_at_589_nm_by_polarisation": {"at 52° from b": 2.85, "at 38° from c": 3.16, "nearly perpendicular to the bc plane": 3.25}, "birefringence_at_long_wavelengths": 0.263, "birefringence_at_589_nm": 0.395, "abbe_number": null, "onset_of_direct_absorption_at_1_per_μm_eV": 2.23, "onset_above_band_gap_eV": 0.9, "onset_of_direct_absorption_at_10_per_μm_eV": 2.49, "direct_absorption_at_589_nm_per_μm": 0.55, "efficiency_of_an_ideal_solar_cell_0.5_μm_thick_by_direct_absorption_percent": 12.9}, "structure": {"cell": {"a": 6.632, "b": 6.685, "c": 6.706, "alpha": 103.27, "beta": 119.15, "gamma": 106.07}, "sites": [["Ba", "1a", 0, 0, 0], ["Au", "1a", 0.4979, 0.6773, 0.1761], ["Au", "1a", 0.5022, 0.3133, 0.837], ["Sn", "1a", 0.9932, 0.4906, 0.4942], ["Se", "1a", 0.0248, 0.4917, 0.8902], ["Se", "1a", 0.3996, 0.4912, 0.5414], ["Se", "1a", 0.9714, 0.8594, 0.4651], ["S", "1a", 0.6154, 0.1457, 0.1185]], "relaxed_in": "r²SCAN+rVV10", "starting_structure": "a calculated one from the Open Quantum Materials Database"}, "ground_state": {"method": "r²SCAN+rVV10", "program": "dft", "energy_above_hull_meV_per_atom": 27, "magnetic_order": "none"}, "notes_on_the_results": {"notes": ["Every transition is moved up by 0.45 eV, which makes the least direct gap 1.42 eV, as in HSE06. The band gap in HSE06 is 1.33 eV, and without phonons nothing is absorbed between the two.", "The transition across r²SCAN+rVV10's least direct gap, at the zone-boundary point k = (−0.5, 0.5, 0.5), is weak: its Kane energy 2|p|²/m is 0.05 eV, as a mean over polarisations. The first transition at that point whose mean Kane energy is 1 eV or more lies 1.25 eV higher.", "Direct absorption that is under 1 per μm, but can still matter in a thick piece, begins at the least direct gap of 1.42 eV.", "Some polarisation reaches 1 per μm at 2.18 eV, and at 2.29 eV all of them do, a spread of 0.10 eV. The first polarisation lies nearly perpendicular to the bc plane and the last at 46° from c, 90° apart.", "Up to 8 eV, the mean ε₂, smoothed, has peaks of 3.5 at 2.7 eV, 8.8 at 3.7 eV and 8.9 at 5.3 eV.", "Light of 589 nm lies above the direct gap, so the index there is the real part of a complex one, which we haven't tested and which can change fast with the wavelength. The mean index rises by 0.3638 from 656 to 486 nm, for an Abbe number of 5.8, which doesn't count, since the crystal absorbs at or near those wavelengths.", "Sunlight (AM1.5G) offers 35.2 mA/cm² above the band gap of 1.33 eV, of which a film 500 nm thick on a mirror, with no reflection at its front, absorbs 13.9 by direct transitions. With only the radiative loss of a perfect absorber with that gap, a film's efficiency would be 12.9%.", "The remaining notes are on the crystal's structure and ground state.", "At its size, the gap in r²SCAN+rVV10 is typically 20 to 40% too narrow, by our tests, and can be under half the real one."]}, "run_times": {"this_property": ["HSE06 single point with band energies (8 atoms, 4×4×4 k-mesh, bands at 2 k-points): 44 s on 16 vCPUs (AMD EPYC).", "r²SCAN+rVV10 single point with independent-particle optics, 2 runs (8 atoms, 180 k-points): 32 s (1 k-point for the optics, 18 empty bands) and 3.4 min (46 empty bands) on 16 vCPUs (AMD EPYC).", "Together these used 74 vCPU-minutes."]}}